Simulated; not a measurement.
{"material": "amorphous Ta₆₄Nb₂₇Si₉ oxide", "nominal_atomic_percent": {"Nb": 7.81, "O": 71.06, "Si": 2.6, "Ta": 18.52}, "how_its_cells_were_made": "The learned potential PET-MAD-S 1.6 cooled 6 melts of about 99 atoms (starting temperature 4200 to 4400 K) at 93 to 97 K/ps, with its pressure corrected to DFT's, to 45% of their starting temperature, and then to 300 K in a few ps. VASP, in r²SCAN+rVV10 without spin, then relaxed each glass's atoms and volume at 0 K. Springs kept the hot anions from pairing. So fast a quench leaves more disorder than a real glass has, and the composition may really crystallise or unmix.", "cells": 6, "density": {"method": "The volume that VASP's r²SCAN+rVV10 gave after the learned potential's quench.", "known_error": "It was 4% from the measured density (root mean square) in 45 oxide glasses and dense films.", "g_per_cm3": 6.27}, "thermal_conductivity": {"method": "Calculated by the harmonic theory of Allen and Feldman, in r²SCAN+rVV10 without spin, by our plane-wave PAW DFT code. That relaxed each cell's atoms again at its volume, to 0.003 eV/Å, and found its force constants by perturbation theory, at 500 eV and Γ. They were interpolated to 4×4×4 wavevectors, with the long-ranged forces of the Born charges. A mode's diffusivity sums its couplings to the others by the heat flux, and we gave that sum's delta function a Gaussian's standard deviation of 1.1 to 1.2 meV, which is four spacings of the lower half of the modes. The modes have Bose–Einstein statistics, and the structure is frozen at every temperature. Anharmonicity, the long free paths of sound waves, any electrons' heat and a film's interfaces are left out.", "known_error": "It usually reads low, and it failed its check on films. For about 55 bulk oxide glasses at room temperature, it gave a median 0.8 of the measured value, and 0.65 to 1.1 for eight in ten. About a quarter of those were measured as diffusivities, which we multiplied by our own heat capacities. For 19 oxide and nitride films the median was 0.8 too, but that range was 0.5 to 1.6, and it predicted the changes between one laboratory's films no better than assuming none. In–Zn and In–Ga–Zn oxides read 0.45 to 0.75, and no oxide of Hf or Zr could be checked. Other temperatures are nearly unchecked, and the cold values can be much lower still, as Si₃N₄'s was at 100 K.", "numerical_tests": "In tests on three to fourteen oxide cells each, other k-points, a higher cutoff or HSE06 moved the value at 300 K by under 2%. Twice the atoms moved Al₂O₃'s by 2%, and SiO₂'s by −1 ± 8%. VASP's force constants, with our own sum, agreed within 3% in two cells.", "cautions": ["Some of these results are doubtful; see the notes after them."], "at_300_k_w_per_m_k": 0.695, "its_standard_error_over_the_cells": 0.02, "by_cell_at_300_k_w_per_m_k": {"1": 0.691, "2": 0.772, "3": 0.714, "4": 0.649, "5": 0.69, "6": 0.655}, "thermal_diffusivity_at_300_k_mm2_per_s": 0.324, "by_temperature_w_per_m_k": {"100 K": 0.364, "150 K": 0.49, "200 K": 0.58, "250 K": 0.646, "300 K": 0.695, "400 K": 0.762, "500 K": 0.801, "600 K": 0.826}, "notes_on_the_results": {"cautions": ["In cells 2 and 6, some interpolated modes away from Γ are imaginary, and are left out."]}}, "minimum_thermal_conductivity": {"method": "Cahill and Pohl's formula, for comparison, with the speeds of sound from Voigt's averages of VASP's r²SCAN+rVV10 elastic constants. For those a learned potential proposed how the ions follow a strain.", "known_error": "For about 75 oxides and nitrides, the value at 300 K was a median 1.0 times the measured one, and 0.7 to 1.6 for eight in ten. Such cells' Young's moduli average about a fifth under the measured ones, so the speeds are probably a tenth low.", "longitudinal_and_transverse_speeds_km_per_s": [4.16, 2.33], "at_300_k_w_per_m_k": 0.78, "at_high_temperature_w_per_m_k": 0.85}, "thermodynamics": {"method": "Our harmonic sums over the same r²SCAN+rVV10 modes of our DFT code, at constant volume.", "known_error": "They weren't checked against measurements. They leave out anharmonicity, expansion, the glass transition and the configurational entropy.", "heat_capacity_j_per_g_k": {"100 K": 0.145, "150 K": 0.214, "200 K": 0.269, "250 K": 0.311, "300 K": 0.342, "400 K": 0.385, "500 K": 0.411, "600 K": 0.427}, "vibrational_entropy_at_300_k_j_per_k_and_mole_of_atoms": 19.5, "zero_point_energy_mev_per_atom": 74.5}, "vibrations": {"method": "Our sums over the same harmonic r²SCAN+rVV10 modes and Allen–Feldman diffusivities of our DFT code, with the cells pooled. A participation ratio is 1 where all atoms share a mode's energy equally.", "known_error": "They weren't checked against measurements. In four cells of various glasses, VASP's wavenumbers agreed within about 5 cm⁻¹ (root mean square). So small a cell describes the lowest band poorly, and overstates a localised mode's participation ratio.", "columns": ["per cent of the modes", "their mean diffusivity in mm²/s", "per cent of the conductivity at 300 K", "their mean participation ratio at Γ", "per cent of the infrared intensity at Γ, by the Born charges of every cell"], "by_wavenumber_per_cm": {"0 to 100": [10.0, 0.553, 23.4, 0.26, 0.9], "100 to 200": [17.1, 0.362, 25.1, 0.37, 4.8], "200 to 300": [16.2, 0.314, 19.2, 0.4, 12.8], "300 to 400": [14.0, 0.282, 13.3, 0.37, 11.4], "400 to 500": [12.2, 0.195, 7.1, 0.27, 9.9], "500 to 600": [7.5, 0.164, 3.0, 0.17, 14.9], "600 to 700": [8.5, 0.241, 4.1, 0.22, 24.2], "700 to 800": [3.9, 0.266, 1.6, 0.2, 10.1], "800 to 900": [4.2, 0.391, 2.1, 0.23, 5.7], "900 to 1000": [4.3, 0.212, 0.9, 0.16, 3.0], "1000 to 1100": [2.0, 0.105, 0.2, 0.06, 2.2], "1100 to 1200": [0.2, 0.048, 0.0, 0.02, 0.2]}}, "dielectric_response": {"method": "Perturbation theory in r²SCAN+rVV10 by our DFT code, on a shifted 2×2×2 mesh, with the ions' part from the harmonic modes at Γ. One soft mode can dominate that part in a cell, so these are medians over every cell.", "known_error": "These weren't themselves checked against measurements. In 356 oxide cells both constants were a median 2% above those of a method in VASP, whose static constant erred by about 25% against measured oxides. That one was 1.6 to 1.8 times too high for five of nine films with much La or Zr, and only 0.4 to 0.6 of the four highest measured constants, those of Nb₂O₅, SrTa₂O₆, LaLuO₃ and a bismuth borate.", "electronic_dielectric_constant": 4.22, "static_dielectric_constant": 21.3, "mean_born_charges_e": {"Nb": 5.98, "O": -2.46, "Si": 4.25, "Ta": 6.33}}, "run_times": ["r²SCAN+rVV10 relaxation, perturbation theory with a field and Allen–Feldman sums in our DFT code, 6 runs (97 to 100 atoms): 459 to 552 s each on 16 vCPUs (AMD EPYC)."]}